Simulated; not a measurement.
{"formula": "Li3TaO4", "space_group": "C2/c", "property": "point defect", "of": {"defect": "Ta vacancy"}, "method": {"name": "r²SCAN supercell at one k-point, searched from several starting structures in PBEsol, corrected for its size, and set against HSE06's band edges", "program": "VASP 6.6.1, with our DFT code for the band edges and the permittivity, and pydefect 0.10.1 for the correction", "known_error": "This sort of defect wasn't checked systematically, but donors' levels deeper than 0.1 eV were 0.4 eV from measured ones on average, and anion vacancies' 0.6 eV; formation energies were 0.5 eV off for Schottky and Frenkel pairs, nearly all in halides, and a like calculation of neutral oxygen vacancies was 0.8 eV off."}, "notes": ["Charges from +3 to −5 were calculated, in a supercell of 128 atoms whose images lie 9.3 Å apart. There, at one mean-value k-point, away from Γ, VASP relaxed 95 defect structures with PBEsol, and then, with r²SCAN, the best at each charge that the defect held. A relaxation stops, often at its first step in the second functional, once it is predicted to gain under 4 meV more in the first or 8 meV in the second, and that gain is counted. One that runs out of steps may have up to 50 meV left. The size correction (after Kumagai and Oba) uses a static permittivity of 14 to 21 by axis.", "The band edges are HSE06's, by our DFT code, 6.2 eV apart. Aligned by the mean electrostatic potential, HSE06's valence-band top lies 0.76 eV below r²SCAN's, and its conduction-band bottom 0.32 eV above r²SCAN's, whose gap is 5.13 eV with the supercell's settings. These values leave out spin–orbit coupling, which narrows the ground state's gap by 0.05 eV. Unless it is said below, a deep level stays put while those edges move, so its depth changes by that edge's shift.", "Only the nearest neighbours are listed, so longer bonds may be left out.", "The remaining notes are on the crystal's structure and ground state.", "In a wide-gap oxide of Ti, V, Nb, Ta, Mo or W, the gap in r²SCAN is typically 0 to 15% below the measured edge of absorption, by our tests."], "caution": "Some of these results are doubtful; see the notes after them.", "structure": {"cell": {"a": 8.478, "b": 8.494, "c": 9.28, "beta": 117.06}, "sites": [["Li", "8f", 0.0413, 0.1023, 0.1251], ["Li", "8f", 0.1809, 0.3767, 0.3637], ["Li", "8f", 0.1869, 0.1186, 0.8862], ["Ta", "8f", 0.0796, 0.3583, 0.6248], ["O", "8f", 0.0578, 0.3904, 0.1126], ["O", "8f", 0.0606, 0.1372, 0.6179], ["O", "8f", 0.1657, 0.3762, 0.8625], ["O", "8f", 0.1956, 0.1249, 0.3678]], "relaxed_in": "r²SCAN", "starting_structure": "a measured one from the Crystallography Open Database"}, "values": {"stable_charges": null, "transition_levels": null, "formation_energy_with_fermi_level_at_valence_band_top_eV": null, "formation_energy_with_fermi_level_in_mid_gap_eV": null}, "ground_state": {"method": "r²SCAN", "program": "our DFT code", "energy_above_hull_meV_per_atom": 0, "magnetic_order": "none"}, "notes_on_the_results": {"notes": ["The defect's levels aren't settled, since at a charge of +3 a run didn't finish or didn't settle.", "The study goes on without counting those runs of the defect, so none of the numbers below is settled. As the Fermi level rises through the gap, the defect's charge goes from +3 to +2, then 0, then −1, then −2, then −4, then −5. (+3/+2) lies 0.43 eV above the valence-band top and 5.78 eV below the conduction-band bottom. (+2/0) lies 1.27 eV above the valence-band top and 4.94 eV below the conduction-band bottom. It takes more than one electron at once, but there the charge +1 lies 0.05 eV higher, so near that a negative U isn't shown. (0/−1) lies 2.04 eV above the valence-band top and 4.17 eV below the conduction-band bottom. (−1/−2) lies 2.48 eV above the valence-band top and 3.73 eV below the conduction-band bottom. (−2/−4) lies 3.29 eV above the valence-band top and 2.92 eV below the conduction-band bottom. It takes more than one electron at once, but there the charge −3 lies 0.09 eV higher, so near that a negative U isn't shown. (−4/−5) lies 3.99 eV above the valence-band top and 2.22 eV below the conduction-band bottom.", "At a charge of −5, its 6 nearest O (at first 1.88 to 2.14 Å away) move about 0.25 Å outwards. At a charge of −4, with one unpaired electron and 88% of the atoms' spin on two O, its 6 nearest O (at first 1.88 to 2.14 Å away) move about 0.2 Å outwards. At a charge of −2, with one unpaired electron and 94% of the atoms' spin on two O, its 6 nearest O (at first 1.88 to 2.14 Å away) move by up to 0.3 Å outwards and 0.6 Å inwards, and two O have formed a bond of 1.35 Å. At a charge of −1, one O atom nearby moves 1.7 Å, into the empty site, and then has 2 O at 1.46 to 1.51 Å. At a charge of 0, with one unpaired electron and 92% of the atoms' spin on three O, one O atom nearby moves 1.7 Å, into the empty site, and then has 2 O at 1.34 to 1.38 Å.", "Formation energy, not settled: 3.55 eV with the Fermi level in mid-gap (2.27 eV at the valence-band top and −10.73 eV at the conduction-band bottom), under the conditions of growth that favour the defect most, with a chemical potential, counted from the element at 0 K, of −9.42 eV for Ta, in equilibrium with O₂ gas at 1000 K and 1 bar and solid Li₈Ta₂O₉ (structure by analogy). Under the conditions that favour it least, it costs 9.42 eV more. Where the energy is below zero, the defect would form until it had moved the Fermi level.", "At a charge of −4 the defect can capture a hole from the valence-band top, which frees 3.20 eV. Its luminescence isn't settled, since its levels aren't, so these numbers are only for information. The atoms then move, by 5.5 amu^½ Å in mass-weighted distance, and give 2.09 eV to phonons, so the emission peaks at 1.11 eV. Of that relaxation, 0.45 eV is the correction for the cell's size, mostly for the ions' polarisation beyond it. The motion and its forces are only those within the cell. By the forces that set off that motion, the phonons' mean energy is 22 meV, and so the Huang–Rhys factor is 96. That makes the band 0.50 eV wide at half its height in the cold, and 0.80 eV at 300 K. The two states' parabolas cross 0.15 eV up, which is the classical barrier to capture without light. Any error in HSE06's gap passes into these energies. This capture is at the level (−3/−4), 3.20 eV above the valence-band top and 3.01 eV below the conduction-band bottom. That isn't among the levels above, since the state at a charge of −3 misses being stable by 0.09 eV where it comes nearest. In that state, one O atom nearby moves 1.0 Å, and then has 1 O at 1.54 Å and 1 Li at 1.80 Å.", "At a charge of +3 and −1 at least one starting structure didn't settle, or rearranged the whole cell, and is left out. At a charge of −3 or above, the vacancy's holes can bond the anions around it in many ways. So further starting structures brought those anions together, or moved one towards the empty site. The most promising new structures, if any, were also relaxed in r²SCAN, and count where it finds them clearly lower. A still lower one isn't ruled out. At a charge of −5 the correction for the cell's size is 3.6 eV. It takes the charge as a point, and hasn't been tested here at so high a charge, so what rests on that state is less sure than usual."]}, "run_times": {"this_property": ["Our DFT code, r²SCAN single point (32 atoms, 32 k-points): 11 s on 4 vCPUs (AMD EPYC).", "Our DFT code, HSE06 single point with band energies (32 atoms, 18 k-points, bands at 3 k-points): 64 s on 16 vCPUs (AMD EPYC).", "Our DFT code, r²SCAN single point with band energies (32 atoms, 72 k-points, bands at 4 k-points): 7 s on 16 vCPUs (AMD EPYC).", "Our DFT code, r²SCAN DFPT Γ-point phonons, permittivity and Born charges with their ground state (32 atoms, 32 k-points, further k-points of its own for the field's response): 52 s on 16 vCPUs (AMD EPYC).", "pydefect, finite-size charge corrections, 101 runs: 2 to 6 s each on 4 vCPUs, summing to 4.8 min.", "Its runs, timed or not, include those on the perfect crystal, and any on an element, but not those behind its hull of competing phases."]}}